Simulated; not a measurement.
{"property": "hyperfine couplings of a paramagnetic defect, as ESR and ENDOR would see them", "host": "zinc-blende InP", "formula": "InP", "defect": "Se on a site of P next to a vacancy of In", "symbol": "Se_P–v_In", "charge": -1, "spin_S": "1/2", "method": "Every coupling is calculated by DFT, and not measured, in the plane-wave PAW program VASP 6.6.1 (a patched build), with the tensors as in Szász, Hornos, Marsman and Gali (Phys. Rev. B 88, 075202). Each is under its method's name: the screened hybrid HSE06; DD-PBE0, an unscreened hybrid with a share of 1/ε∞ = 0.103 of exact exchange (with ε∞ from r²SCAN in our DFT code); the meta-GGA r²SCAN; or the GGA PBEsol. With less exact exchange a trapped carrier tends to spread further. The cell has 216 sites, on r²SCAN's lattice from our DFT code, with one mean-value k-point, a cutoff of 280 eV and the PAW files In, P_GW and Se_GW. The starting structure and the spin came from an earlier search over sites, shapes and spins, in r²SCAN and HSE06 in our DFT code. HSE06 relaxed it at that spin, aiming at forces under 0.05 eV/Å. Each method was then made self-consistent at that one structure and spin, from HSE06's orbitals. To show the one k-point's error, which is probably smaller in the hybrids, PBEsol was also run on a 2×2×2 Monkhorst–Pack mesh. It leaves out the frozen core's polarisation at In, P and Se. No quadrupole coupling is given for In, as the field gradient there depends too much on the PAW file or on spin–orbit coupling. The calculation is scalar-relativistic, with no spin–orbit coupling, and so has no g shift and no orbital term. It has no vibrations either. Nuclear spins, moments and abundances are from EasySpin's table, after Stone (IAEA INDC(NDS)-0658 and 0650).", "lab_check": "For nuclei other than transition-metal guests' own, the method passed its check against 73 measured couplings of 45 centres: HSE06's median error in a coupling's size was 7%, with 65 within 30%. DD-PBE0's was 7%, r²SCAN's 10% and PBEsol's 19%. HSE06's median error in 16 measured quadrupole couplings' sizes was 8%, and 58 of 71 centres had the point group of their source's model. Signs weren't checked, and many of the measured values were read from abstracts or from others' tables. Another 8 measured centres have no finished calculation.", "known_error": "In tests in HSE06 on a few centres, the largest coupling of the atom with the most spin changed by up to 7% in a cell twice as large (5 centres, in SiC, AlN, Si₃N₄ and HfO₂), by up to 3% with a higher cutoff and finer grids (9 centres), and by under 1% when relaxed further (10). In the first two of those tests, weaker couplings changed by up to 11% and 6%. All of those were at the Γ point. For five more centres in smaller cells of InGaZnO₄, In₂O₃ and ZnO, three of them at a mean-value point, the higher cutoff and finer grids changed none by over 4%. In narrower gaps the spin reaches further, and the errors are larger: for Se⁺ in Si, in PBEsol, 512 sites on a mesh changed the nearest Si's coupling by about 20%, and a weaker one by over a factor of two. Each PAW file was tested on a few small radicals or free ions, against all-electron X2C in PySCF in the same functional, with the coupling's operator by our own code. Each isotope below has VASP's error in a for the worst test with s-like spin, and for the worst with pure p or d spin, whose a comes from polarisation alone, where there was such a test. Those errors are percentages of the all-electron HSE06 value, and a positive one lies on the side away from zero. With p or d spin, much of r²SCAN's and PBEsol's difference from HSE06 in a is this error in the core's treatment, so b and the atoms' spins compare the functionals more fairly. The field gradients weren't tested in that way. Quadrupole couplings of B, Zn, Ga, Ge and In may be somewhat off. Searching 61 defects again, with three times the random moves, found a lower state at 7 of their 183 stable charges (4%).", "definitions": "Couplings are for H = S·A·I, with the state's whole spin S, and include the sign of the isotope's magnetic moment. The isotropic part a is the contact term. The axial part b is half of the dipolar principal value of largest size, so an axial tensor has a + 2b along its axis and a − b across it. At g = 2, 28.0 MHz splits a line by 1 mT. Vzz is the electric field gradient's principal value of largest size, and η is |Vxx − Vyy|/|Vzz|. In the methods other than HSE06, b and Vzz are from the principal values whose axes lie nearest to HSE06's. An atom's spin is the net spin, in electrons, of all the space that is nearer to it than to any other atom, so a vacancy's is shared among its neighbours. The parts by angular momentum are those within its PAW sphere, which misses much of a diffuse orbital and can take in some of a neighbour's. Places are in Å from the defect's middle. They and the axes are in the Cartesian frame of the primitive cell below. A small v is a vacancy.", "structure_in_HSE06": {"in_words": "One Se lies on a 4-fold site of P, with 3 In at 2.64 to 2.66 Å. A 4-fold site of In is empty, 2.40 Å from the Se.", "atoms_as_element_x_y_z_spin": ["Se -0.70 0.69 -0.69 0.00", "P 1.98 -2.02 -0.59 0.02", "P 1.98 0.59 2.02 0.02", "In -2.26 -0.70 -2.31 0.00", "In -2.26 2.31 0.70 0.00", "In 0.72 2.28 -2.28 0.00", "P -0.84 -2.26 2.26 0.76"]}, "spin_on_all_atoms_by_element": {"HSE06": {"In": 0.03, "P": 0.96, "Se": 0.0}, "DD-PBE0": {"In": 0.04, "P": 0.95, "Se": 0.01}, "r²SCAN": {"In": 0.03, "P": 0.97, "Se": 0.0}, "PBEsol": {"In": 0.06, "P": 0.93, "Se": 0.01}, "PBEsol on the mesh": {"In": 0.07, "P": 0.93, "Se": 0.01}}, "isotopes": {"⁷⁷Se": {"I": "1/2", "γ/2π_MHz/T": 8.157, "natural_abundance_percent": 7.63, "tests_on_radicals": {"with s-like spin": {"all_electron_a_in_HSE06_MHz": 1098, "VASP's_error_percent": {"HSE06": 2, "r²SCAN": -3, "PBEsol": 5}}, "with pure p spin": {"all_electron_a_in_HSE06_MHz": -26.3, "VASP's_error_percent": {"HSE06": 36, "r²SCAN": 220, "PBEsol": -86}}, "VASP's_error_in_b_in_HSE06_percent": 2}}, "³¹P": {"I": "1/2", "γ/2π_MHz/T": 17.251, "natural_abundance_percent": 100.0, "tests_on_radicals": {"with s-like spin": {"all_electron_a_in_HSE06_MHz": 1159, "VASP's_error_percent": {"HSE06": 2, "r²SCAN": -4, "PBEsol": 3}}, "with pure p spin": {"all_electron_a_in_HSE06_MHz": 131, "VASP's_error_percent": {"HSE06": 14, "r²SCAN": -21, "PBEsol": 31}}, "VASP's_error_in_b_in_HSE06_percent": -1}}, "¹¹⁵In": {"I": "9/2", "γ/2π_MHz/T": 9.386, "Q_barn": 0.77, "natural_abundance_percent": 95.71, "tests_on_radicals": {"with s-like spin": {"all_electron_a_in_HSE06_MHz": 3007, "VASP's_error_percent": {"HSE06": -1, "r²SCAN": 1, "PBEsol": 4}}, "with pure p spin": {"all_electron_a_in_HSE06_MHz": -489, "VASP's_error_percent": {"HSE06": 8, "r²SCAN": 53, "PBEsol": 2}}, "VASP's_error_in_b_in_HSE06_percent": 2}}}, "about_the_shells": "No symmetry was imposed on the runs. The approximate point group has those of the crystal's operations that keep the nearby atoms within 0.07 Å (0.2 Å in a flexible network, if its bonds match), and the main spins and their couplings within 15%, in HSE06 or on a mesh if one was run. Spins and tensors are averaged over it, since the supercell and its k-point often have less symmetry than the defect. Where they split like nuclei by more than that, the group found is too low. A shell is the nuclei of one element that lie about as far from the defect's middle and whose principal values match within about 5% of the largest, by symmetry or by chance. Its values are their mean, and its place, neighbours and axis are those of one of them. Only the defect's own atoms, those with the most spin and the most strongly coupled are given, and none that lies nearly as close to the defect's image in the next cell. The values are for one frozen structure, whose spin can be gathered on fewer atoms than ESR finds. A real centre that hops or tunnels between like distortions shows their average, and one on another of the host's sites may differ.", "approximate_point_group": "Cs", "shells": [{"nucleus": "⁷⁷Se", "count": 1, "role": "the defect's own", "place_Å": "-0.70 0.69 -0.69", "from_the_nearest_atom_with_the_most_spin_Å": 4.17, "neighbours": "3 In at 2.64 to 2.66 Å", "spin_on_each_atom": {"HSE06": 0.004, "DD-PBE0": 0.005, "r²SCAN": 0.004, "PBEsol": 0.005, "PBEsol on the mesh": 0.006}, "spin_in_its_sphere_in_HSE06": {"p": 0.002}, "isotropic_a_MHz": {"HSE06": 1.88, "DD-PBE0": -1.02, "r²SCAN": 2.08, "PBEsol": -3.49, "PBEsol on the mesh": -2.19}, "axial_b_MHz": {"HSE06": 1.57, "DD-PBE0": 1.65, "r²SCAN": 1.69, "PBEsol": 1.83, "PBEsol on the mesh": 2.16}, "principal_values_in_HSE06_MHz": [5.02, 0.37, 0.24], "axis_of_b_in_HSE06": "-0.16 -0.70 0.70"}, {"nucleus": "³¹P", "count": 1, "role": "the one with the most spin in HSE06", "place_Å": "-0.84 -2.26 2.26", "neighbours": "3 In at 2.55 Å", "spin_on_each_atom": {"HSE06": 0.757, "DD-PBE0": 0.688, "r²SCAN": 0.71, "PBEsol": 0.571, "PBEsol on the mesh": 0.586}, "spin_in_its_sphere_in_HSE06": {"s": 0.021, "p": 0.375, "d": -0.001}, "isotropic_a_MHz": {"HSE06": 285, "DD-PBE0": 227, "r²SCAN": 373, "PBEsol": 226, "PBEsol on the mesh": 230}, "axial_b_MHz": {"HSE06": 239, "DD-PBE0": 220, "r²SCAN": 223, "PBEsol": 182, "PBEsol on the mesh": 186}, "principal_values_in_HSE06_MHz": [764, 46.4, 45.5], "axis_of_b_in_HSE06": "0.59 0.57 -0.57"}, {"nucleus": "¹¹⁵In", "count": 2, "place_Å": "-2.23 -3.66 0.64", "from_the_nearest_atom_with_the_most_spin_Å": 2.55, "neighbours": "4 P at 2.54 to 2.57 Å", "spin_on_each_atom": {"HSE06": 0.004, "DD-PBE0": 0.005, "r²SCAN": 0.002, "PBEsol": 0.008, "PBEsol on the mesh": 0.008}, "spin_in_its_sphere_in_HSE06": {"s": -0.004, "p": -0.004, "d": 0.01}, "isotropic_a_MHz": {"HSE06": -102, "DD-PBE0": -90.6, "r²SCAN": -89.1, "PBEsol": -70.2, "PBEsol on the mesh": -69.7}, "axial_b_MHz": {"HSE06": -2.63, "DD-PBE0": -2.25, "r²SCAN": -2.02, "PBEsol": -1.7, "PBEsol on the mesh": -1.61}, "principal_values_in_HSE06_MHz": [-107, -102, -96.8]}, {"nucleus": "¹¹⁵In", "count": 1, "place_Å": "0.77 -3.66 3.66", "from_the_nearest_atom_with_the_most_spin_Å": 2.55, "neighbours": "4 P at 2.55 to 2.57 Å", "spin_on_each_atom": {"HSE06": 0.002, "DD-PBE0": 0.003, "r²SCAN": 0.0, "PBEsol": 0.004, "PBEsol on the mesh": 0.005}, "spin_in_its_sphere_in_HSE06": {"s": -0.004, "p": -0.007, "d": 0.009}, "isotropic_a_MHz": {"HSE06": -100, "DD-PBE0": -89.4, "r²SCAN": -86.3, "PBEsol": -71.6, "PBEsol on the mesh": -72.5}, "axial_b_MHz": {"HSE06": -1.68, "DD-PBE0": -1.46, "r²SCAN": -1.35, "PBEsol": -1.27, "PBEsol on the mesh": -1.27}, "principal_values_in_HSE06_MHz": [-104, -98.8, -98.4], "axis_of_b_in_HSE06": "0.73 0.49 -0.49"}, {"nucleus": "³¹P", "count": 2, "place_Å": "1.98 -2.02 -0.59", "from_the_nearest_atom_with_the_most_spin_Å": 4.02, "neighbours": "3 In at 2.51 to 2.53 Å", "spin_on_each_atom": {"HSE06": 0.021, "DD-PBE0": 0.029, "r²SCAN": 0.029, "PBEsol": 0.039, "PBEsol on the mesh": 0.036}, "spin_in_its_sphere_in_HSE06": {"s": 0.003, "p": 0.01}, "isotropic_a_MHz": {"HSE06": 57.0, "DD-PBE0": 59.6, "r²SCAN": 68.8, "PBEsol": 63.2, "PBEsol on the mesh": 64.0}, "axial_b_MHz": {"HSE06": 6.59, "DD-PBE0": 9.07, "r²SCAN": 8.75, "PBEsol": 12.2, "PBEsol on the mesh": 10.8}, "principal_values_in_HSE06_MHz": [70.2, 50.7, 50.2], "axis_of_b_in_HSE06": "0.72 -0.21 -0.66"}, {"nucleus": "³¹P", "count": 2, "place_Å": "-3.72 -2.16 5.12", "from_the_nearest_atom_with_the_most_spin_Å": 4.06, "neighbours": "4 In at 2.56 to 2.58 Å", "spin_on_each_atom": {"HSE06": 0.042, "DD-PBE0": 0.045, "r²SCAN": 0.045, "PBEsol": 0.048, "PBEsol on the mesh": 0.047}, "spin_in_its_sphere_in_HSE06": {"s": 0.002, "p": 0.024}, "isotropic_a_MHz": {"HSE06": 33.1, "DD-PBE0": 27.9, "r²SCAN": 38.9, "PBEsol": 29.2}, "axial_b_MHz": {"HSE06": 15.7, "DD-PBE0": 17.1, "r²SCAN": 16.7, "PBEsol": 17.8, "PBEsol on the mesh": 16.9}, "principal_values_in_HSE06_MHz": [64.4, 17.7, 17.0], "axis_of_b_in_HSE06": "0.68 0.33 -0.66"}, {"nucleus": "³¹P", "count": 1, "place_Å": "-0.76 -5.12 5.12", "from_the_nearest_atom_with_the_most_spin_Å": 4.05, "neighbours": "4 In at 2.56 to 2.57 Å", "spin_on_each_atom": {"HSE06": 0.038, "DD-PBE0": 0.041, "r²SCAN": 0.041, "PBEsol": 0.043, "PBEsol on the mesh": 0.044}, "spin_in_its_sphere_in_HSE06": {"s": 0.002, "p": 0.022}, "isotropic_a_MHz": {"HSE06": 31.1, "DD-PBE0": 26.0, "r²SCAN": 35.5, "PBEsol": 26.6, "PBEsol on the mesh": 29.5}, "axial_b_MHz": {"HSE06": 14.3, "DD-PBE0": 15.4, "r²SCAN": 15.0, "PBEsol": 15.7, "PBEsol on the mesh": 16.2}, "principal_values_in_HSE06_MHz": [59.7, 17.1, 16.5], "axis_of_b_in_HSE06": "-0.36 -0.66 0.66"}, {"nucleus": "¹¹⁵In", "count": 2, "place_Å": "3.56 2.14 0.79", "from_the_nearest_atom_with_the_most_spin_Å": 6.39, "neighbours": "4 P at 2.53 to 2.60 Å", "spin_on_each_atom": {"HSE06": 0.006, "DD-PBE0": 0.007, "r²SCAN": 0.007, "PBEsol": 0.009, "PBEsol on the mesh": 0.009}, "spin_in_its_sphere_in_HSE06": {"s": 0.001, "p": 0.005, "d": 0.001}, "isotropic_a_MHz": {"PBEsol": 29.6, "PBEsol on the mesh": 40.2}, "axial_b_MHz": {"HSE06": 3.38, "DD-PBE0": 4.18, "r²SCAN": 4.27, "PBEsol": 5.22, "PBEsol on the mesh": 4.76}, "principal_values_in_HSE06_MHz": [35.7, 25.8, 25.4], "axis_of_b_in_HSE06": "-0.57 -0.54 0.62"}], "agreement_between_methods": {"about": "Each is against HSE06. The overlap is 1 − Σ|s − s′|/Σ(|s| + |s′|) over all atoms, and is 1 where their spins are the same. The counts and the mean are over the shells above that have a principal value of 5 MHz or more in HSE06, and the mean is of the changes' sizes, in the principal value whose axis lies nearest to that of HSE06's largest.", "DD-PBE0": {"overlap_of_the_atoms'_spins": 0.93, "shells_with_the_same_sign_of_a": "7 of 8", "same_strongest_shell": true, "mean_change_in_the_largest_principal_value_percent": 14}, "r²SCAN": {"overlap_of_the_atoms'_spins": 0.94, "shells_with_the_same_sign_of_a": "8 of 8", "same_strongest_shell": true, "mean_change_in_the_largest_principal_value_percent": 13}, "PBEsol": {"overlap_of_the_atoms'_spins": 0.82, "shells_with_the_same_sign_of_a": "7 of 8", "same_strongest_shell": true, "mean_change_in_the_largest_principal_value_percent": 27}}, "host_crystal": {"space_group": "F-43m", "primitive_cell_Å": ["2.9534 -2.9534 0.0000", "-2.9534 0.0000 -2.9533", "2.9534 2.9534 0.0000"], "supercell_matrix": [[-3, -6, -3], [-3, 0, 3], [-3, 0, -3]], "nearest_image_Å": 17.7}, "run_times": ["a rough start in PBEsol or PBEsol+U, an HSE06 relaxation, and the couplings in HSE06 and then in the three other methods, and in PBEsol on a mesh, in VASP (215 atoms): 9,227 s on 32 vCPUs (AMD EPYC)."]}